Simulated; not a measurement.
{"formula": "MgZn3Se4", "space_group": "P-43m", "property": "self-trapping of a carrier as a small polaron", "of": {"carrier": "electron"}, "method": {"name": "r²SCAN supercell at one k-point, searched from several distortions in PBEsol, with the carrier's self-interaction avoided by taking its energy from an orbital of the distorted, neutral cell and its forces from a run with a twentieth of it, and corrected for the cell's size", "program": "VASP 6.6.1, with our DFT code for the permittivities, and pydefect 0.10.1 for the correction", "known_error": "In 34 cases in oxides and halides, of which only three were free holes, it agreed with measurement on whether a carrier traps itself."}, "notes": ["A starting distortion around a single atom was calculated for Zn, and for no other element.", "The remaining notes are on the crystal's structure and ground state.", "The gap in r²SCAN is typically 20 to 30% too narrow, by our tests."], "caution": "Some of these results are doubtful; see the notes after them.", "structure": {"cell": {"a": 5.738}, "sites": [["Mg", "1a", 0, 0, 0], ["Zn", "3c", 0, 0.5, 0.5], ["Se", "4e", 0.2562, 0.2562, 0.2562]], "relaxed_in": "r²SCAN", "starting_structure": "an ordered model of a disordered alloy, made by putting other elements into a structure from the Materials Project or the Crystallography Open Database and relaxing it with the learned potential PET-OMat"}, "values": {"trapping_energy_eV": 0.0}, "ground_state": {"method": "r²SCAN", "program": "our DFT code", "energy_above_hull_meV_per_atom": 14, "magnetic_order": "none"}, "notes_on_the_results": {"notes": ["The supercell has 48 atoms, and its images lie 9.9 Å apart. In that cell, at one mean-value k-point, away from Γ, VASP relaxed two starting distortions with PBEsol, in which none bound the electron, and then the likeliest of them with r²SCAN. In r²SCAN, at that k-point, the undistorted cell's lowest empty orbital is 56% on Se and 43% on Zn, counting only what lies within spheres about the atoms, which would miss much of it if it is s-like.", "No self-trapped electron was found. Held on a single Zn (one with 4 Se neighbours), it costs 1.52 eV more than a free electron at the conduction-band bottom, and is on the verge of spreading out. So the trapping energy is given as 0. A large polaron, wider than the cell, isn't ruled out.", "Another form of this crystal is 2 meV per atom lower, so this one may be unstable to a distortion that this supercell can't hold."]}, "run_times": {"this_property": ["Our DFT code, r²SCAN single point (8 atoms, 54 k-points): 3 s on 4 vCPUs (AMD EPYC 9R45).", "Our DFT code, r²SCAN DFPT Γ-point phonons, permittivity and Born charges with their ground state (8 atoms, 5×5×5 k-mesh, further k-points of its own for the field's response): 76 s on 4 vCPUs (Intel Xeon 6975P-C).", "pydefect, finite-size charge corrections: 4 s on 4 vCPUs (AMD EPYC)."]}}